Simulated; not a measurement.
{"formula": "RbNi(CN)2Cl", "space_group": "I4/mmm", "property": "infrared spectrum", "method": {"name": "r²SCAN, from the harmonic vibrations at Γ and the Born charges, with those charges from Berry phases, and with the electronic permittivity in HSE06", "program": "dft", "known_error": "In our tests of r²SCAN on 200 measured infrared and Raman lines of 41 crystals, half of the frequencies were within 1.6% and nine in ten within 7%, soft ones worst, but no intensity was compared with a measurement; none of those tests was on a magnet."}, "notes": ["In our tests HSE06's electronic permittivity was 5% below the measured one in MnO, and 7 to 25% below PBEsol+U's in four oxides.", "Only a few kinds of bond are examined in naming a mode's motion, so it may also stretch others.", "The magnetic order has less symmetry than the atoms, and the modes are averaged over its domains, so any splitting that it causes is left out.", "The lines are at their harmonic, transverse frequencies, and a negative one is imaginary. Stability away from Γ wasn't calculated. Intensities are areas, averaged over directions and for a mole of the formula as it's written. A relative one has the largest as 100, and is null where symmetry forbids the line. Brackets give the direction of the field that is absorbed. Only the main shares of the kinetic energy are given.", "The remaining notes are on the crystal's structure and ground state.", "r²SCAN can choose the wrong magnetic order, or give one to a crystal that really has none."], "caution": "Some of these results are doubtful; see the notes after them.", "structure": {"cell": {"a": 7.054, "c": 10.958}, "sites": [["Rb", "4d", 0, 0.5, 0.25], ["Ni", "2a", 0, 0, 0], ["Ni", "2b", 0, 0, 0.5], ["C", "8h", 0.1827, 0.1827, 0], ["N", "8h", 0.2991, 0.2991, 0], ["Cl", "4e", 0, 0, 0.2745]], "relaxed_in": "r²SCAN", "starting_structure": "a calculated one from the Materials Project"}, "values": {"infrared_active_lines": 12, "strongest_line_cm-1": 2202, "its_intensity_km_per_mol": 414, "total_intensity_km_per_mol": 837, "highest_polar_longitudinal_frequency_cm-1": 2208, "lines": [{"frequency_cm-1": -27, "symmetry": "A2g", "relative_intensity": null, "raman_active": false, "kinetic_energy": "N 73%, C 27%", "motion": "shifts CN groups"}, {"frequency_cm-1": 30, "symmetry": "B1g", "relative_intensity": null, "raman_active": true, "kinetic_energy": "Rb 100%"}, {"frequency_cm-1": 30, "symmetry": "A2u (∥ c)", "relative_intensity": 8, "raman_active": false, "kinetic_energy": "Rb 62%"}, {"frequency_cm-1": 33, "symmetry": "Eg", "relative_intensity": null, "raman_active": true, "kinetic_energy": "Cl 47%, Rb 35%"}, {"frequency_cm-1": 40, "symmetry": "Eu (⊥ c)", "relative_intensity": 11, "raman_active": false, "kinetic_energy": "Rb 61%, Ni 18%"}, {"frequency_cm-1": 51, "symmetry": "Eg", "relative_intensity": null, "raman_active": true, "kinetic_energy": "Rb 65%, Cl 26%"}, {"frequency_cm-1": 71, "symmetry": "A2u (∥ c)", "relative_intensity": 6, "raman_active": false, "kinetic_energy": "Ni 76%"}, {"frequency_cm-1": 110, "symmetry": "Eu (⊥ c)", "relative_intensity": 9, "raman_active": false, "kinetic_energy": "Cl 81%"}, {"frequency_cm-1": 180, "symmetry": "Eg", "relative_intensity": null, "raman_active": true, "kinetic_energy": "N 43%, C 30%, Cl 27%", "motion": "shifts CN groups"}, {"frequency_cm-1": 188, "symmetry": "B1u", "relative_intensity": null, "raman_active": false, "kinetic_energy": "N 77%, C 23%", "motion": "shifts CN groups"}, {"frequency_cm-1": 191, "symmetry": "A1g", "relative_intensity": null, "raman_active": true, "kinetic_energy": "Cl 100%"}, {"frequency_cm-1": 194, "symmetry": "A2u (∥ c)", "relative_intensity": 33, "raman_active": false, "kinetic_energy": "Ni 57%, Cl 42%"}, {"frequency_cm-1": 253, "symmetry": "Eu (⊥ c)", "relative_intensity": 10, "raman_active": false, "kinetic_energy": "Ni 90%"}, {"frequency_cm-1": 259, "symmetry": "Eu (⊥ c)", "relative_intensity": 5, "raman_active": false, "kinetic_energy": "N 73%, Ni 17%", "motion": "shifts CN groups"}, {"frequency_cm-1": 269, "symmetry": "A2u (∥ c)", "relative_intensity": 4, "raman_active": false, "kinetic_energy": "N 55%, Cl 18%, Ni 17%", "motion": "shifts CN groups"}, {"frequency_cm-1": 279, "symmetry": "B1g", "relative_intensity": null, "raman_active": true, "kinetic_energy": "N 84%, C 16%", "motion": "shifts CN groups"}, {"frequency_cm-1": 348, "symmetry": "A2g", "relative_intensity": null, "raman_active": false, "kinetic_energy": "C 73%, N 27%", "motion": "turns CN groups"}, {"frequency_cm-1": 358, "symmetry": "Eg", "relative_intensity": null, "raman_active": true, "kinetic_energy": "C 62%, N 37%", "motion": "turns CN groups"}, {"frequency_cm-1": 426, "symmetry": "B1u", "relative_intensity": null, "raman_active": false, "kinetic_energy": "C 77%, N 23%", "motion": "turns CN groups"}, {"frequency_cm-1": 468, "symmetry": "Eu (⊥ c)", "relative_intensity": 14, "raman_active": false, "kinetic_energy": "C 69%, N 27%", "motion": "turns CN groups"}, {"frequency_cm-1": 477, "symmetry": "A2u (∥ c)", "relative_intensity": 0, "raman_active": false, "kinetic_energy": "C 69%, N 18%", "motion": "turns CN groups"}, {"frequency_cm-1": 495, "symmetry": "B2g", "relative_intensity": null, "raman_active": true, "kinetic_energy": "N 56%, C 44%", "motion": "shifts CN groups"}, {"frequency_cm-1": 523, "symmetry": "B1g", "relative_intensity": null, "raman_active": true, "kinetic_energy": "C 84%, N 16%", "motion": "turns CN groups"}, {"frequency_cm-1": 532, "symmetry": "A1g", "relative_intensity": null, "raman_active": true, "kinetic_energy": "N 56%, C 44%", "motion": "shifts CN groups"}, {"frequency_cm-1": 588, "symmetry": "Eu (⊥ c)", "relative_intensity": 3, "raman_active": false, "kinetic_energy": "Ni 39%, C 37%, N 24%", "motion": "stretches Ni–C"}, {"frequency_cm-1": 2202, "symmetry": "Eu (⊥ c)", "relative_intensity": 100, "raman_active": false, "kinetic_energy": "C 55%, N 45%", "motion": "stretches C–N"}, {"frequency_cm-1": 2212, "symmetry": "B2g", "relative_intensity": null, "raman_active": true, "kinetic_energy": "C 56%, N 44%", "motion": "stretches C–N"}, {"frequency_cm-1": 2239, "symmetry": "A1g", "relative_intensity": null, "raman_active": true, "kinetic_energy": "C 56%, N 44%", "motion": "stretches C–N"}]}, "ground_state": {"method": "r²SCAN", "program": "dft", "energy_above_hull_meV_per_atom": 178, "magnetic_order": "antiferromagnetic"}, "notes_on_the_results": {"notes": ["By symmetry, the optical modes are 3A1g + 3B1g + 2B2g + 4Eg, seen in Raman spectra alone; 5A2u + 7Eu, seen in infrared spectra alone; and 2A2g + 2B1u, seen in neither.", "The Born charges, as means over directions and each element's atoms, are 1.24 for Rb, 0.81 for Ni, 0.37 for C, −0.76 for N and −1.26 for Cl. A line's dipole needn't follow from the mean Born charges, since their principal values run from −1.12 to 2.42 for Ni, from −0.25 to 1.01 for C, from −1.35 to −0.41 for N and from −1.85 to −0.97 for Cl.", "The polar mode at 30 cm⁻¹ is so soft that a small error in the forces would move it far.", "The lowest vibration at Γ, at 27i cm⁻¹, is too near zero to tell whether the crystal would distort.", "The remaining notes are on the crystal's structure and ground state.", "Without a U, the gap in r²SCAN of a compound with moments on an open d shell can be several times too narrow."]}, "run_times": {"this_property": ["r²SCAN finite-difference Γ-point phonons with their ground state (28 atoms, 30 k-points, spin-polarised): 14 min on 16 vCPUs (Intel Xeon).", "r²SCAN single point with Berry-phase polarisation, 25 runs (28 atoms, 4×4×4 k-mesh, spin-polarised): 29 s to 2.0 min each on 16 vCPUs (Intel Xeon), summing to 28 min.", "HSE06 single point (28 atoms, 15 k-points, spin-polarised): 1.8 min on 16 vCPUs (Intel Xeon).", "HSE06 DFPT permittivity and Born charges with their ground state (28 atoms, 15 k-points, further k-points of its own for the field's response, spin-polarised): 20 min on 32 vCPUs (Intel Xeon).", "Together these used 22 vCPU-hours."]}}